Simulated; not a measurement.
{"formula": "Ba3ScMo2O9", "space_group": "Cm", "property": "relaxed structure and formation energy", "method": {"name": "r²SCAN+U (U = 2.7 eV on Mo)", "program": "dft", "known_error": "On oxides and halides with a U in our tests, it missed measured formation enthalpies by 0.03 eV per atom and volumes by 1% on average. Its competing phases and elements may have used any of our builds. Put on one zero, their energies agreed within 0.13 meV per atom in nine of ten, but about one magnetic run in fifty ended in another state."}, "notes": ["A learned potential took the relaxation's first steps, and DFT finished it. No distortion of lower symmetry was looked for, except any that an order of spins or orbitals brings, so the crystal may be unstable against one.", "The hull is built from a list of measured and predicted phases of these elements, in the same method. Most of those were relaxed by a learned potential and then loosely by DFT, which in a few left the potential's cell as it was.", "The energies of the metals with a U, and of O₂, F₂ and Cl₂, each have a shift that is fitted to measured formation enthalpies.", "A label such as Ba1 counts that element's sites, in the structure's order.", "The formation energy is relative to bcc Ba, hcp Sc (ferromagnetic in r²SCAN, unlike the real metal; the moments lower that metal by about 40 meV per Sc atom), Mo's fitted energy and O₂'s fitted energy.", "Its gap is called direct or indirect in the zone of the magnetic cell, which is twice as large as the crystal's primitive cell and folds its bands.", "The gap in r²SCAN+U may be too narrow, but a U on Mo or W can also open a gap in a crystal that is really a metal.", "r²SCAN+U can choose the wrong magnetic order, or give one to a crystal that really has none.", "With a U, an order of the d orbitals can distort a crystal far more than it really does."], "caution": "Some of these results are doubtful; see the notes after them.", "values": {"formation_energy_eV_per_atom": -2.961, "energy_above_hull_meV_per_atom": 0, "band_gap_eV": 1.12, "gap_is_direct": false, "least_direct_gap_eV": 1.2, "density_g_per_cm3": 6.39, "volume_Å3_per_atom": 13.73, "magnetic_order": "antiferromagnetic", "kind_of_order_is_decided_in_this_method": true, "net_moment_μB_per_formula_unit": 0.0, "dimensions_of_bonding": 3, "is_polar": true, "nearest_neighbours_Å": {"Mo–O": 1.91, "Sc–O": 2.02, "Ba–O": 2.86}, "neighbours": {"Ba1, Ba2 and Ba3": "12 O at 2.86 to 2.97 Å [BaO₁₂ cuboctahedron]", "Sc": "6 O (1 at 2.02, 4 at 2.11 and 1 at 2.22 Å) [ScO₆ octahedron, uneven bonds]", "Mo1": "6 O (2 at 1.98, 3 at 2.04 and 1 at 2.16 Å) [MoO₆ octahedron]", "Mo2": "6 O at 1.91 to 2.05 Å [MoO₆ octahedron]", "O1, O3, O4 and O6": "1 Sc at 2.02 to 2.22 Å, 1 Mo at 1.91 to 2.04 Å (Sc–O–Mo 177 to 180°) and 4 Ba at 2.86 to 2.92 Å", "O2 and O5": "2 Mo at 1.93 to 2.16 Å (178 to 179° apart) and 4 Ba at 2.86 to 2.97 Å"}, "shortest_distances_of_other_pairs_Å": {"Ba–Sc": 3.51, "Ba–Mo": 3.51}, "lowest_mixture_of_other_formulas": [{"formula": "Ba2ScMoO6", "space_group": "Fm-3m", "share_of_atoms": 0.667, "formation_energy_eV_per_atom": -3.113, "structure_is_from": "Alexandria"}, {"formula": "BaMoO3", "space_group": "P4/mmm", "share_of_atoms": 0.333, "formation_energy_eV_per_atom": -2.641, "structure_is_by_analogy": true}], "energy_above_that_mixture_meV_per_atom": -5}, "structure": {"cell": {"a": 10.034, "b": 5.789, "c": 7.092, "beta": 90.03}, "sites": [["Ba", "2a", 0, 0, 0], ["Ba", "2a", 0.3306, 0, 0.6601], ["Ba", "2a", 0.6644, 0, 0.3325], ["Sc", "2a", 0.0009, 0, 0.4943], ["Mo", "2a", 0.3314, 0, 0.1648], ["Mo", "2a", 0.6648, 0, 0.8311], ["O", "2a", 0.1649, 0, 0.3297], ["O", "2a", 0.51, 0, 0.9935], ["O", "2a", 0.8202, 0, 0.676], ["O", "4b", 0.0809, 0.2576, 0.6723], ["O", "4b", 0.2501, 0.2488, 0.9956], ["O", "4b", 0.4104, 0.2441, 0.3261]], "relaxed_in": "r²SCAN+U (U = 2.7 eV on Mo)", "before_relaxation": {"source": "a calculated one from the Alexandria database", "space_group": "P-3m1", "cell": {"a": 5.843, "c": 7.245}, "sites": [["Ba", "1a", 0, 0, 0], ["Ba", "2d", "1/3", "2/3", 0.3361], ["Sc", "1b", 0, 0, 0.5], ["Mo", "2d", "1/3", "2/3", 0.8312], ["O", "3e", 0.5, 0, 0], ["O", "6i", 0.171, 0.829, 0.6704]]}}, "notes_on_the_results": {"notes": ["The crystal's relaxation began in space group P-3m1 with 15 atoms in the primitive cell, and didn't keep that symmetry.", "Through its 12 O, Ba1 shares faces with 6 Ba, 2 Sc and 6 Mo, and corners with 12 Ba. Through their 12 O, Ba2 and Ba3 each share faces with 6 Ba, 3 Sc and 5 Mo, and corners with 12 Ba. Through its 6 O, Sc shares faces with 8 Ba, and corners with 6 Mo. Through its 6 O, each Mo shares faces with 8 Ba, and corners with 3 Sc and 3 Mo (Mo–O–Mo 178 to 179°).", "No other structure of this formula was found to lie lower.", "Occupations of the d shells' natural orbitals, out of 1 for each spin, with U = 2.7 eV on Mo: Mo1, majority 0.94 × 2, 0.37, 0.36, 0.33 and minority 0.33, 0.31, 0.23, 0.19 × 2; Mo2, majority 0.95, 0.40, 0.39 × 2, 0.36 and minority 0.37, 0.36, 0.31 × 2, 0.23.", "The electrons with a U may settle in several states, and this is the lowest that a search found in this cell. The orbitals with a U have less symmetry than the starting structure, and the atoms were free to follow."]}, "run_times": {"relaxation_and_ground_state": ["The learned potential PET-MAD, first guess at the structure, which DFT may not use (15 atoms): 12 s on 4 vCPUs (AMD EPYC).", "r²SCAN+U single point, 12 runs: from 17 s (15 atoms, 4×4×4 k-mesh, spin-polarised) to 39 s (30 atoms, 18 k-points, spin-polarised, light settings) on 4 vCPUs (AMD EPYC), summing to 5.6 min.", "r²SCAN+U single point, 13 runs (spin-polarised): from 12 s (15 atoms, 96 k-points, light settings) to 52 s (30 atoms, 64 k-points, light settings) on 16 vCPUs (AMD EPYC), summing to 7.1 min.", "r²SCAN+U search for the lowest filling of the orbitals, 3 runs (spin-polarised, light settings): from 41 s (30 atoms, 8 k-points) to 3.2 min (15 atoms, 18 k-points) on 4 vCPUs (AMD EPYC), summing to 6.3 min.", "r²SCAN+U relaxation, 6 runs (spin-polarised): from 24 s (15 atoms, 192 k-points, 2 steps) to 63 s (30 atoms, 24 k-points, 9 steps) on 16 vCPUs (AMD EPYC), summing to 4.0 min.", "r²SCAN+U single point with band energies, 2 runs (30 atoms, 96 k-points, spin-polarised): 71 s (bands at 31 k-points) and 2.4 min (bands at 74 k-points) on 16 vCPUs.", "Together these used 4.7 vCPU-hours."]}}